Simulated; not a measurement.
{"formula": "TiRhZnIn", "space_group": "F-43m", "property": "plasma frequency and Fermi velocity", "method": {"name": "r²SCAN", "program": "The DFT code and BoltzTraP2 26.3.1", "known_error": "In our tests on 28 metals, its plasma frequencies missed the measured ones by 13% in the median and were mostly too high, most of all in the magnets Fe and FeSn, at 1.7 and 2.6 times the measured."}, "notes": ["BoltzTraP2 interpolated the bands from 120 irreducible k-points. The sums over the Fermi surface are at 300 K, without spin–orbit coupling. The plasma frequency is Drude's, unscreened. All electrons are taken to have one mean free path λ, which isn't calculated. Correlations that make electrons heavier are left out."], "structure": {"cell": {"a": 6.325}, "sites": [["Ti", "4a", 0, 0, 0], ["Rh", "4c", 0.25, 0.25, 0.25], ["Zn", "4d", 0.75, 0.75, 0.75], ["In", "4b", 0.5, 0.5, 0.5]], "relaxed_in": "r²SCAN", "starting_structure": "a calculated one from the Alexandria database"}, "values": {"plasma_frequency_eV": 1.28, "rms_fermi_velocity_1e5_m_per_s": 1.73, "resistivity_times_mean_free_path_1e-16_ohm_m2": 57.2}, "ground_state": {"method": "r²SCAN", "program": "dft", "energy_above_hull_meV_per_atom": 101, "magnetic_order": "none"}, "notes_on_the_results": {"notes": ["On their own k-mesh, these sums have 0.33 states per eV and atom at the Fermi level."]}, "run_times": {"this_property": ["r²SCAN single point with band energies, 3 runs (4 atoms, 9×9×9 k-mesh): from 7 s (bands at 120 k-points) to 21 s (bands at 320 k-points) on 4 vCPUs, summing to 37 s.", "BoltzTraP2, band interpolation and Boltzmann transport, 2 runs (4 atoms, 3 bands): 3 s (120 irreducible k-points) and 4 s (56 irreducible k-points) on 4 vCPUs (AMD EPYC).", "Together these used 2.9 vCPU-minutes."]}}